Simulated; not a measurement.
{"formula": "ScRh3", "space_group": "Pm-3m", "property": "relaxed structure and ground state", "method": {"name": "PBE", "program": "VASP 6.6.1", "in_general": "The crystal is relaxed with density functional theory in VASP, a plane-wave PAW code, using PBE, a GGA functional, with spin. DFT starts from a learned potential's guess (PET-MAD or PET-OMat) where that lies near the starting structure, and from the starting structure too where the guess goes far. A few collinear magnetic orders are tried wherever a moment survives, and the relaxation keeps the starting symmetry unless such an order lowers it. All this is at 0 K, for perfectly ordered crystals, without zero-point energy, spin–orbit coupling, a Hubbard U or long-range dispersion forces. VASP gives the energies, forces and stresses, and our own optimiser moves the atoms and the cell, with the stress corrected for the finite cutoff."}, "values": {"volume_Å3_per_atom": 15.13, "density_g_per_cm3": 9.7, "formation_energy_eV_per_atom": -0.6, "band_gap_eV": 0.0, "magnetic_order": "none"}, "structure": {"cell": {"a": 3.926}, "sites": [["Sc", "1a", 0, 0, 0], ["Rh", "3c", 0, 0.5, 0.5]], "relaxed_in": "PBE", "starting_structure": "a measured one from the Crystallography Open Database", "before_relaxation": {"space_group": "Pm-3m", "cell": {"a": 3.9}, "sites": [["Sc", "1a", 0, 0, 0], ["Rh", "3c", 0, 0.5, 0.5]]}}, "measured": ["Measured at an unlisted temperature: a = 3.900 Å (Dwight et al., Acta Crystallographica 14, 75, 1961; COD 2310176). The relaxed volume is 2.0% larger."], "notes_on_the_results": {"notes": ["Relaxed ScRh₃: space group Pm-3m, 4 atoms in the primitive cell, 15.13 Å³ per atom, 9.70 g/cm³", "Neighbours: Sc has 12 Rh at 2.78 Å [cuboctahedron]. Rh has 4 Sc at 2.78 Å and 8 Rh at 2.78 Å [cuboctahedron]. The shortest Sc–Sc distance is 3.93 Å.", "Formation energy: −0.600 eV per atom, from hcp Sc (space group P6_3/mmc) and fcc Rh (space group Fm-3m).", "Magnetism: no moments. No lower state came from starting with parallel spins.", "Band gap (PBE): none, so it is a metal. The density of states at the Fermi level, averaged over about 0.1 eV, is 0.99 per eV per atom."]}, "run_times": {"this_calculation": ["VASP, PBE single point, 3 runs (4 atoms, light settings): from 21 s (5×5×5 k-mesh, spin-polarised) to 22 s (500 k-points, spin-polarised) on 16 vCPUs (AMD EPYC), summing to 64 s.", "The learned potential PET-OMat, finite-difference Hessian to precondition DFT's relaxation, 2 runs (4 atoms): 17 to 19 s each on 4 vCPUs (AMD EPYC).", "VASP, PBE relaxation, 2 runs (4 atoms, 2 steps): 36 s (500 k-points) and 50 s (2,048 k-points) on 16 vCPUs (AMD EPYC).", "VASP, PBE single point with band energies (4 atoms, 686 k-points, bands at 85 k-points): 24 s on 16 vCPUs (AMD EPYC).", "Together these used 49 vCPU-minutes."]}}